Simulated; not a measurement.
{"material": "amorphous C₇₄H₁₉B₇ at 2.886 g/cm³", "family": "covalent amorphous films", "design": {"base": "C", "second": "H", "second_percent": 19, "third": "B", "third_percent": 7, "fourth": null, "fourth_percent": 0, "packing": 97}, "nominal_atomic_percent": {"B": 7.0, "C": 74.0, "H": 19.0}, "method": "One cell of this glass, which learned potentials quenched from the melt and DFT then relaxed. One cell's values scatter about the glass's. Springs hindered gas molecules from forming while it was hot, and where there is Si they also hinder any O from bonding to C or H. The density is an input. So fast a quench leaves far more dangling bonds than a real film has, and the composition may really crystallise or unmix. VASP then calculated the cells in r²SCAN+rVV10 at one k-point, without spin. A cell counts as relaxed if no force is over 0.15 eV/Å. A learned potential proposes how the ions follow a strain or a field, and directions in which it slides are pinned. That can leave one cell's modulus a fifth too high. The moduli are Voigt's averages, an upper bound. Neighbours are counted within 0.4 Å of the sum of their covalent radii but not across four-membered rings, and their means are over the atoms other than hydrogen. The mean bond length averages each kind of bond's median, and leaves out bonds to hydrogen. The formation energy is from the elements' crystals and molecules, whose runs had their own cutoff and k-meshes, with no correction. The electrons' responses are plain r²SCAN's. The spectrum is of independent electrons on a finer mesh, with the empty bands raised by HSE06's shift. The index is at 633 nm, from ε∞ in a finite field, with that spectrum's dispersion. A defect's absorption can pull a cell's index below √ε∞.", "check_against_measurements": {"summary": "Against measurements on deposited films, at their measured densities, this method's mean error, and its root-mean-square error in a change, were: Young's modulus 15% high and 31% (9 cases, and 4 with no value); index 31% high and 76% (10 cases, and 7 with no value); dielectric constant κ 4% low and 23% (13 cases, and 1 with no value). Over amorphous materials of all sorts, they were 1% high and 2% for 50 bond lengths, and 1% high and 13% for 53 coordination numbers. The index did no better than predicting no change. No formation energy or thermal conductivity was compared.", "properties": {"Young's modulus": {"bar": "missed, with an error in a change of 31%, against a bar of 22% and 143% for predicting no change", "least_change_taken_as_resolved": "37%"}, "dielectric constant κ": {"bar": "missed, with an error in a change of 23%, against a bar of 15% and 40% for predicting no change", "least_change_taken_as_resolved": "27%"}, "mean bond length": {"bar": "missed, with an error in a change of 2.7% among films, against a bar of 2% and 22% for predicting no change", "least_change_taken_as_resolved": "4%"}, "mean coordination number": {"bar": "missed, with an error in a change of 13% (15% among films), against a bar of 10% and 69% for predicting no change", "least_change_taken_as_resolved": "17%"}}, "failed": {"refractive index": "an error in a change of 76%, against a bar of 3.5% and 18% for predicting no change"}}, "atoms_in_the_cell": {"B": 8, "C": 85, "H": 22}, "density_g_per_cm3": 2.886, "youngs_modulus_gpa": 555.9, "mean_coordination": 3.742, "mean_bond_length_angstrom": 1.526, "formation_energy_ev_per_atom": 0.449, "pressure_gpa": 25.004, "bulk_modulus_gpa": 341.055, "shear_modulus_gpa": 226.281, "hse06_gap_between_levels_at_gamma_ev": 0.547, "failures": ["It gave no response to a field. Its gap in r²SCAN is under 0.25 eV, which is too narrow for a finite field."], "structure_from_the_learned_potential": {"cubic_cell_side_angstrom": 8.662, "positions_angstrom": {"B": [[4.122, 7.94, 4.991], [5.946, 1.233, 0.56], [1.065, 4.727, 2.444], [3.918, 6.062, 2.905], [7.159, 5.774, 1.07], [8.386, 5.064, 6.422], [8.295, 4.458, 4.678], [2.014, 4.409, 6.853]], "C": [[7.057, 4.611, 6.008], [6.066, 1.716, 2.09], [6.307, 6.739, 7.049], [5.944, 2.963, 4.768], [3.879, 3.106, 1.97], [0.542, 4.236, 7.38], [7.644, 3.53, 1.852], [0.231, 3.244, 2.542], [6.098, 5.706, 5.685], [5.072, 1.751, 4.478], [5.013, 0.528, 5.413], [6.134, 5.542, 4.127], [7.815, 4.366, 0.702], [2.221, 6.032, 4.778], [0.182, 2.767, 7.179], [5.666, 8.394, 0.146], [1.985, 3.358, 5.673], [3.004, 7.328, 2.521], [0.714, 6.218, 0.493], [3.615, 1.997, 4.557], [7.605, 7.935, 0.928], [5.394, 7.947, 7.423], [2.857, 2.044, 0.058], [5.608, 5.97, 0.817], [2.772, 0.939, 4.009], [0.499, 4.713, 0.137], [3.791, 6.665, 6.149], [7.15, 0.309, 0.154], [4.644, 5.181, 1.699], [6.393, 3.288, 6.231], [7.85, 6.254, 2.435], [5.363, 1.241, 3.136], [1.117, 2.161, 6.088], [0.244, 7.242, 5.057], [7.886, 8.172, 4.576], [5.291, 6.567, 3.503], [4.762, 4.78, 7.357], [5.723, 7.601, 2.511], [1.486, 7.251, 2.816], [1.291, 6.868, 4.25], [5.307, 4.158, 4.035], [0.457, 1.92, 8.455], [7.223, 0.95, 6.517], [3.612, 7.689, 1.141], [8.065, 8.566, 3.145], [4.019, 7.314, 7.42], [0.426, 1.701, 4.792], [7.759, 7.215, 7.358], [4.87, 0.003, 3.026], [7.827, 0.878, 5.149], [5.087, 3.891, 2.469], [5.257, 2.613, 8.574], [2.148, 4.32, 3.417], [5.153, 7.394, 1.126], [0.681, 6.195, 2.03], [4.65, 5.362, 5.983], [1.423, 0.896, 3.919], [8.054, 6.83, 0.145], [0.854, 8.654, 2.832], [4.081, 4.44, 4.858], [3.13, 5.238, 3.984], [7.293, 7.655, 2.315], [7.882, 0.093, 7.518], [2.421, 6.015, 6.156], [3.541, 8.385, 3.52], [7.511, 5.366, 3.592], [3.302, 3.157, 5.152], [1.212, 3.91, 4.526], [3.152, 7.128, 8.517], [0.163, 3.023, 4.042], [1.609, 2.204, 0.616], [1.467, 2.732, 1.875], [3.982, 2.569, 0.674], [5.789, 0.396, 6.469], [1.456, 6.573, 6.983], [1.816, 6.723, 8.305], [1.671, 0.922, 6.792], [6.342, 3.087, 2.094], [2.95, 1.266, 7.486], [0.113, 6.633, 6.413], [7.371, 2.391, 6.931], [5.162, 3.335, 7.207], [2.603, 3.263, 2.507], [0.629, 0.563, 7.842], [5.799, 5.624, 8.001]], "H": [[7.082, 1.3, 4.517], [3.85, 4.867, 7.904], [5.858, 3.323, 0.503], [3.817, 4.911, 1.047], [7.278, 3.878, 8.576], [1.376, 4.257, 0.591], [7.345, 4.456, 2.95], [6.876, 2.8, 4.258], [3.529, 0.116, 1.034], [3.427, 0.335, 7.748], [6.908, 7.738, 4.749], [4.348, 2.907, 6.644], [3.626, 1.671, 6.774], [7.687, 0.907, 2.977], [1.865, 0.123, 6.086], [1.012, 0.459, 1.86], [1.075, 8.553, 8.566], [2.667, 4.135, 7.784], [6.657, 4.988, 7.942], [7.012, 2.418, 7.934], [5.179, 7.204, 4.442], [8.259, 1.945, 0.437]]}}, "structure_relaxed_by_dft": {"cubic_cell_side_angstrom": 8.662, "positions_angstrom": {"B": [[4.096, 7.958, 4.984], [5.933, 1.242, 0.54], [1.037, 4.755, 2.507], [3.911, 6.063, 2.882], [7.144, 5.792, 1.046], [8.391, 5.068, 6.437], [8.273, 4.449, 4.665], [2.053, 4.386, 6.867]], "C": [[7.079, 4.61, 5.983], [6.029, 1.724, 2.064], [6.312, 6.747, 7.041], [5.947, 2.96, 4.749], [3.848, 3.109, 1.976], [0.562, 4.239, 7.385], [7.635, 3.558, 1.889], [0.24, 3.25, 2.566], [6.105, 5.703, 5.671], [5.08, 1.737, 4.471], [5.003, 0.522, 5.405], [6.121, 5.552, 4.121], [7.829, 4.359, 0.726], [2.262, 6.071, 4.779], [0.193, 2.752, 7.192], [5.646, 8.413, 0.144], [1.992, 3.331, 5.706], [2.999, 7.342, 2.505], [0.714, 6.211, 0.506], [3.617, 1.99, 4.547], [7.588, 7.929, 0.919], [5.399, 7.938, 7.398], [2.84, 2.052, 0.072], [5.605, 5.983, 0.817], [2.772, 0.931, 4.005], [0.515, 4.71, 0.163], [3.784, 6.639, 6.156], [7.142, 0.311, 0.153], [4.615, 5.201, 1.675], [6.404, 3.289, 6.218], [7.864, 6.233, 2.459], [5.407, 1.233, 3.138], [1.128, 2.128, 6.103], [0.266, 7.265, 5.054], [7.886, 8.167, 4.553], [5.263, 6.584, 3.496], [4.786, 4.786, 7.362], [5.717, 7.604, 2.495], [1.493, 7.274, 2.808], [1.324, 6.907, 4.252], [5.304, 4.161, 4.023], [0.445, 1.91, 8.466], [7.219, 0.947, 6.51], [3.598, 7.707, 1.122], [8.065, 8.556, 3.119], [4.014, 7.312, 7.406], [0.427, 1.687, 4.797], [7.758, 7.224, 7.348], [4.879, 0.01, 2.996], [7.823, 0.869, 5.138], [5.047, 3.913, 2.45], [5.249, 2.617, 8.579], [2.127, 4.327, 3.443], [5.145, 7.403, 1.105], [0.691, 6.198, 2.044], [4.658, 5.356, 5.981], [1.414, 0.889, 3.903], [8.052, 6.831, 0.135], [0.855, 8.656, 2.803], [4.084, 4.438, 4.859], [3.139, 5.251, 3.982], [7.276, 7.635, 2.303], [7.88, 0.09, 7.514], [2.426, 5.975, 6.179], [3.541, 8.403, 3.471], [7.5, 5.376, 3.591], [3.31, 3.154, 5.149], [1.209, 3.908, 4.572], [3.152, 7.134, 8.497], [0.186, 3.011, 4.061], [1.596, 2.191, 0.643], [1.464, 2.71, 1.9], [3.96, 2.578, 0.682], [5.788, 0.385, 6.456], [1.447, 6.569, 6.996], [1.813, 6.707, 8.316], [1.674, 0.891, 6.816], [6.273, 3.111, 2.05], [2.951, 1.274, 7.505], [0.134, 6.674, 6.405], [7.38, 2.387, 6.924], [5.182, 3.336, 7.207], [2.588, 3.257, 2.521], [0.621, 0.555, 7.865], [5.827, 5.634, 7.995]], "H": [[7.057, 1.279, 4.526], [3.885, 4.872, 7.924], [5.836, 3.364, 0.517], [3.812, 4.912, 0.998], [7.292, 3.864, 8.605], [1.388, 4.261, 0.625], [7.339, 4.369, 2.889], [6.888, 2.807, 4.229], [3.508, 0.138, 1.025], [3.497, 0.391, 7.777], [6.916, 7.714, 4.73], [4.344, 2.912, 6.662], [3.586, 1.708, 6.768], [7.685, 0.893, 2.943], [1.887, 0.075, 6.125], [0.998, 0.473, 1.837], [1.034, 8.546, 8.61], [2.698, 4.104, 7.801], [6.695, 5.022, 7.937], [7.013, 2.4, 7.923], [5.189, 7.21, 4.455], [8.248, 1.955, 0.453]]}}, "run_times": ["melt and quenches on learned NEPs in LAMMPS, and an anneal on PET-MAD-S 1.6, 6 runs (115 to 116 atoms): 4,013 to 4,430 s each on 4 vCPUs (Intel Xeon).", "r²SCAN+rVV10 relaxation in VASP, 6 runs (115 to 116 atoms): 271 to 798 s each on 16 vCPUs (AMD EPYC, Intel Xeon).", "r²SCAN response to a field in VASP, with no result, 2 runs: 30 to 42 s each on 16 vCPUs (Intel Xeon).", "r²SCAN+rVV10 elastic constants in VASP, 6 runs (115 to 116 atoms): 377 to 815 s each on 16 vCPUs (AMD EPYC, Intel Xeon).", "HSE06 levels in VASP, 4 runs (115 to 116 atoms): 46 to 394 s each on 16 vCPUs (AMD EPYC, Intel Xeon).", "r²SCAN optical spectrum in VASP, 4 runs (115 to 116 atoms): 148 to 366 s each on 16 vCPUs (AMD EPYC, Intel Xeon).", "r²SCAN response to a field in VASP, 2 runs (115 to 116 atoms): 320 to 1,277 s each on 16 vCPUs (AMD EPYC, Intel Xeon).", "r²SCAN+rVV10 force constants in VASP, with no result: 407 s on 16 vCPUs (AMD EPYC).", "r²SCAN+rVV10 force constants in VASP (116 atoms): 385 s on 16 vCPUs (Intel Xeon)."]}